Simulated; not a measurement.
{"formula": "Ir3Te4S2", "space_group": "C2/m", "property": "optical response and colour of a metal", "method": {"name": "r²SCAN", "program": "dft", "known_error": "In our tests on 21 metals, its reflectance near 633 nm missed the measured one by 4 percentage points in the median, but by 19 to 28 in copper, TiN and AuAl₂, and in an earlier test by 38 in VN."}, "notes": ["The spectrum is that of independent particles, without local fields or spin–orbit coupling. The free electrons' damping isn't calculated, but taken as 0.1 eV. The transitions between bands are smeared by 0.1 eV, and their lifetimes, which would smooth peaks and dips, are left out.", "A reflectance is a flat surface's at normal incidence, and the colour is that of its mirror reflection in daylight. They and ε are means over polarisations. The film is free-standing and has that mean ε, and the sunlight is AM1.5G. The sphere is far smaller than the wavelength, and a value for a range is a mean over photon energy. The dip is the lowest clear local minimum from 390 to 750 nm, and its place is only rough.", "The lowest plasmon is taken as the first energy at which ε₁ rises through zero with an ε₂ under 2, or under 5 if that zero is sharp. The strongest peak of energy loss can lie far higher."], "structure": {"cell": {"a": 19.275, "b": 3.889, "c": 5.212, "beta": 94.52}, "sites": [["Ir", "2a", 0, 0, 0], ["Ir", "4i", 0.3421, 0, 0.5228], ["Te", "4i", 0.2213, 0, 0.7425], ["Te", "4i", 0.4535, 0, 0.2771], ["S", "4i", 0.1163, 0, 0.2195]], "relaxed_in": "r²SCAN", "starting_structure": "a calculated one from the Open Quantum Materials Database"}, "values": {"unscreened_plasma_energy_of_free_electrons_eV": 1.58, "least_unscreened_plasma_energy_over_polarisations_eV": 0.85, "polarisation_of_plasmon_and_onset": "in the direction in which the crystal conducts best", "lowest_plasmon_eV": 0.48, "interband_onset_eV": 0.61, "width_of_clear_window_above_plasmon_eV": 0.13, "reflectance_percent": {"450 nm": 49, "550 nm": 45, "633 nm": 45, "650 nm": 45}, "permittivity_at_633_nm": {"ε1": 16, "ε2": 15}, "dip_in_reflectance": {"wavelength_nm": 720, "reflectance_percent": 43}, "interband_ε2": {"0.5 eV": 0.28, "0.75 eV": 11, "1 eV": 20, "1.25 eV": 15, "1.5 eV": 13, "2 eV": 15, "3 eV": 20, "5 eV": 9.0}, "colour_CIELAB": {"L*": 73, "a*": 1, "b*": -4, "C*": 4}, "sunlight_absorbed_by_an_opaque_piece_percent": 54, "daylight_through_a_10_nm_film_percent": 26, "width_of_hyperbolic_range_eV": 0.12, "absorption_of_a_small_sphere_in_water_um2_per_um3": {"400 to 700 nm": 8.3, "700 to 1350 nm": 3.2}, "mean_interband_ε2_from_800_to_2500_nm": 13}, "ground_state": {"method": "r²SCAN", "program": "dft", "energy_above_hull_meV_per_atom": 38, "magnetic_order": "none"}, "notes_on_the_results": {"notes": ["The free electrons' plasma energy is 1.58 eV (2.3 along b, 1.3 at 39° from c and 0.9 at 43° from a). The plasmon is given for light polarised in the direction in which the crystal conducts best. With the transitions between bands, the lowest plasmon lies at 0.48 eV, where that polarisation's ε₁ rises through zero and ε₂, with the free electrons' part, is 4.4. With such a loss a zero counts only if its width is under a fifth of its energy, and this one's width is 0.09 eV, which depends on the assumed damping.", "Up to 8 eV, the mean ε₂ of the transitions between bands has local peaks of 20 at 1.0 eV and 20 at 2.9 eV. For light polarised in the direction in which the crystal conducts best, the ε₂ of the transitions between bands first reaches 1 at 0.61 eV. It stays under 1 from the plasmon up to 0.61 eV, which is a clear window of 0.13 eV.", "At 633 nm, depending on the polarisation, the reflectance runs from 42 to 47%, a contrast of 5 points.", "The absorption of a small sphere of it in water has no strong, clear peak between 0.5 and 5 eV, but rises to 56 μm² per μm³ by 5 eV. The sphere's plasmon needs ε₁ near −3.5 and a small ε₂.", "From 0.3 eV, the lowest energy that is looked at, to 0.42 eV the crystal is hyperbolic: ε₁ is negative for one polarisation and positive for another, and in both larger in size than ε₂. The loss matters least at 0.30 eV, where ε is −31 + 17i along b and 20 + 4.8i at 16° from a. Its upper end is set by the negative ε₁, and just beyond it ε is −5.7 + 6.1i along b."]}, "run_times": {"this_property": ["r²SCAN single point with independent-particle optics (9 atoms, 336 k-points, 168-point k-mesh for the optics, 135 bands, k·p interpolation between the k-points): 1.8 min on 4 vCPUs (AMD EPYC)."]}}